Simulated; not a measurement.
{"property": "adsorption energy", "adsorbate": "N2", "adsorbate_name": "nitrogen", "adsorbate_formula": "N2", "surface": "bare Cu₂O(111)", "series": ["Adsorption of light diatomic gases on bare Cu₂O(111), changing the molecule", "Adsorption of N2 on bare oxides, changing the oxide"], "definition": "The energy of the slab with one adsorbate, less those of the relaxed clean slab and the free adsorbate, so that a negative one means binding. It has no zero-point, thermal or spin–orbit term.", "method": "Plane-wave PAW DFT, with a dipole correction and Gaussian smearing of 0.01 eV, extrapolated to none. r²SCAN+rVV10 relaxed the slabs at a cutoff of 570 eV with the Γ point. rev-vdW-DF2, RPBE-D3, HSE06-D3 and ωB97M-V are self-consistent single points on those structures, at 510 eV (570 for ωB97M-V). D3 is the dftd3 library's, with zero damping for RPBE and Becke–Johnson damping for HSE06. The free adsorbate is in a box, at Γ. The DFT code's cutoffs are the middle of a smooth edge, and its single points have its search for lower electronic states. The slab's runs have no spin, and that with the adsorbate was tested for a magnetic state.", "slab": "The slab was cut from the bulk crystal, with 4 trilayers, of which the lowest 2 are held. Its back is bare and relaxed. Its cell has 32 O and 64 Cu, and one adsorbate on one side, which is 0.81 per nm².", "search": "The learned potential PET-MAD with D3 proposed poses from 80 starts and 24 further moves. DFT took a few steps in 3 trials, and went on to relax 1. The search was for the whole molecule, and didn't look for its reactions, whose products may lie much lower. Starts were put in contact, so a barrier may lie between the gas and a structure here.", "known_errors": "Against 25 measured energies of small molecules on bare MgO, TiO₂ and ZnO, r²SCAN+rVV10 passed our check. It missed them by 0.12 eV on average (20% of their mean), always binding too strongly, and changes between like cases by 0.08 eV (23%). The other methods' errors in the energies were 9% in rev-vdW-DF2, 17% in RPBE-D3, 24% in HSE06-D3 and 19% in ωB97M-V. In 76 adsorptions of molecules on silicon and, less often, its oxide and nitride, mostly weak ones, the mean differences from our values corrected to CCSD(T) were 8% (0.05 eV) for r²SCAN+rVV10, 10% for rev-vdW-DF2, 12% for ωB97M-V, 15% for RPBE-D3 and 17% for HSE06-D3. In 70 random cases, two searches that were at least as thorough as this one differed by over 0.05 eV in five (by up to 1.2 eV, or about 50%), and in a sixth only one of them found a minimum with the molecule whole. So a lower structure is missed in a few per cent or more. In 25 cases, 1.3 to 2 times the area moved the energy by 0.02 eV on average (1%), and 0.19 at most. In 27 cases on nine crystalline faces, a slab half as thick again moved it by 0.01 eV on average (1%) and 0.08 at most, but on rutile TiO₂(110) the thickness moved it by up to 0.3 eV (12%).", "notes": ["This is the stoichiometric face, whose singly bonded Cu have sunk sideways, 1.6 Å from their sites, and move easily. A face without them may be more stable, and wasn't tried.", "The energies here count from a higher, metastable form."], "doubts": ["Some of these results are doubtful; see the notes after them."], "adsorption_energy_eV": {"r²SCAN+rVV10": -0.74, "rev-vdW-DF2": -0.68, "RPBE-D3": -0.57, "HSE06-D3": -0.64, "ωB97M-V": -0.59}, "agreement": "The 5 functionals agree on the sign. They span 0.17 eV, or 23% of r²SCAN+rVV10's value.", "log10_of_the_desorption_rate_per_s": {"about": "Only an estimate, which takes the binding energy for the barrier. Its prefactor of 1e15 per second is assumed, and could be off by two or three powers of ten. Each 0.1 eV of error in the energy is about another, and r²SCAN+rVV10 mostly binds too strongly, so the true rate is probably higher, and may lie outside the range. A reaction may come first.", "150 °C": {"r²SCAN+rVV10": 6, "range_over_the_functionals": [6, 8]}, "300 °C": {"r²SCAN+rVV10": 8, "range_over_the_functionals": [8, 10]}}, "in_r²SCAN+rVV10": {"geometry": {"about": "A bond here is a distance within 0.4 Å of the sum of two covalent radii, or 0.3 Å with H.", "binding": "1 of its N is bonded to 1 Cu of the surface.", "bonds_to_the_surface": {"adsorbate N to surface Cu (which had bonds to 1 O)": {"ang": [1.81], "bond_index_ICOBI": [0.41]}}, "height_of_its_lowest_N_over_the_outermost_O_ang": 1.26, "its_most_changed_bonds_free_and_adsorbed_ang": {"N–N": [[1.092, 1.102]]}, "largest_move_in_the_slab_but_for_H_ang": {"Cu": 1.12}, "shortest_distance_to_its_periodic_images_ang": 11.89}, "parts_of_the_energy_eV": {"straining_the_slab": 0.3, "straining_the_adsorbate": 0.01, "joining_the_two_in_those_shapes": -1.05}, "rVV10's_term_within_the_whole_eV": -0.11, "bader_charges_e": {"net_on_the_adsorbate's_atoms": -0.1, "at_its_closest_bonds_before_and_after": {"adsorbate N": [0.0, -0.24], "surface Cu (which had bonds to 1 O)": [0.32, 0.63]}}, "dipole_of_the_free_adsorbate_debye": 0.0, "shift_of_the_vacuum_level_on_adsorption_eV": -0.25, "vibrations": {"about": "Harmonic and unscaled. The slab is fixed but for atoms bonded to the adsorbate (unless 6.5 or more times as heavy as their partner), so some modes are partly the slab's. The zero-point change is with all of it fixed. The adsorbed list has only modes with over 12% of their kinetic energy on the adsorbate. Modes against the surface are rough, and those under 100 cm⁻¹ aren't listed.", "free_per_cm": [2430], "adsorbed_per_cm": [2315, 426, 287, 278, 182], "change_of_zero_point_energy_on_adsorption_eV": 0.05}, "structure": {"about": "In Å, from the slab's nearest atom, with z along the outward normal.", "cell_ang": [[11.965, 0.0, 0.0], [-5.982, 10.362, 0.0], [0.0, 0.0, 26.0]], "adsorbate": ["N 0.16 -0.32 2.89", "N 0.12 -0.19 1.80"], "nearest_atoms_of_the_slab": ["Cu 0.00 0.00 0.00", "Cu -1.48 -2.23 -0.21", "Cu 1.83 -2.36 -0.18", "O 0.36 3.14 0.76", "Cu -1.20 2.57 0.06", "Cu 1.84 2.41 0.05", "Cu -2.90 0.11 -0.16", "O 0.21 0.46 -1.79", "O 0.14 -3.04 -0.50", "O -3.01 -1.57 0.48", "O 3.40 -1.87 0.55"]}}, "orbital_levels_from_the_vacuum_eV": {"about": "A thin slab's edges differ from a thick crystal's, and may be those of either face. An empty level within 1.2 eV of the vacuum is left out.", "r²SCAN+rVV10": {"clean_slab_over_the_whole_zone": {"highest_filled": -5.16, "lowest_empty": -4.29}, "free_adsorbate": {"highest_filled": -10.7, "lowest_empty": -1.54}, "with_the_adsorbate_on_the_mesh": {"highest_filled": -4.93, "lowest_empty": -4.03, "shares_of_those_on_the_adsorbate": [0.0, 0.0]}}, "HSE06": {"clean_slab_over_the_whole_zone": {"highest_filled": -5.8, "lowest_empty": -3.76}, "free_adsorbate": {"highest_filled": -11.78}, "with_the_adsorbate_on_the_mesh": {"highest_filled": -5.46, "lowest_empty": -3.41, "shares_of_those_on_the_adsorbate": [0.0, 0.0]}}}, "notes_on_the_results": {"doubts": ["An atom of the slab more than 5 Å from the adsorbate moved by 0.6 Å, so the value may depend on the size of the cell."]}, "runs_below": "They are those on the slab with its adsorbate, and any that ran out of memory. The references' had like inputs, and are left out with their warnings. The first steps were stopped after six on purpose, which the DFT code can call a failure.", "run_times": ["search for poses with the learned potential PET-MAD-S 1.6.0 and D3 (98 atoms): 643 s on 16 vCPUs (Intel Xeon).", "r²SCAN+rVV10 first steps from several poses in the DFT code (98 atoms): 616 s on 8 vCPUs (Intel Xeon).", "r²SCAN+rVV10 relaxation (98 atoms): 72 s on 8 vCPUs (Intel Xeon).", "r²SCAN+rVV10 forces at displaced structures, for vibrations, in the DFT code (98 atoms): 841 s on 8 vCPUs (Intel Xeon).", "r²SCAN+rVV10 single point (98 atoms): 890 s on 8 vCPUs (Intel Xeon).", "rev-vdW-DF2 and RPBE single points (98 atoms): 111 s on 8 vCPUs (Intel Xeon).", "HSE06 single point (98 atoms): 403 s on 8 vCPUs (AMD EPYC).", "ωB97M-V single point (98 atoms): 3,733 s on 8 vCPUs (Intel Xeon)."]}